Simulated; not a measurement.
{"formula": "Na2Pd(SeO3)2", "space_group": "C2/m", "property": "relaxed structure and formation energy", "method": {"name": "r²SCAN", "program": "dft", "known_error": "On oxides and halides in our tests, it missed measured formation enthalpies by 0.07 eV per atom and volumes by 1% on average. Its competing phases and elements may have used any of our builds. Put on one zero, their energies agreed within 0.13 meV per atom in nine of ten, but about one magnetic run in fifty ended in another state."}, "notes": ["A learned potential took the relaxation's first steps, and DFT finished it. No distortion of lower symmetry was looked for, except any that an order of spins or orbitals brings, so the crystal may be unstable against one.", "The hull is built from a list of measured and predicted phases of these elements, in the same method. Most of those were relaxed by a learned potential and then loosely by DFT, which in a few left the potential's cell as it was.", "In our tests the cohesive energies of 22 transition metals missed by 0.4 eV per atom on average, and a compound carries its elements' errors in proportion.", "A label such as O1 counts that element's sites, in the structure's order.", "The formation energy is relative to bcc Na, fcc Pd (ferromagnetic in r²SCAN, unlike the real metal; the moments lower that metal by about 10 meV per Pd atom), trigonal Se and O₂ molecules.", "Our list of phases has no other structure of this formula, so none was compared.", "In our tests on compounds of Rh, Ir, Pd, Pt or Au with oxygen or a halogen, the gap in r²SCAN was typically 30 to 50% narrower than HSE06's, which may itself be too wide."], "values": {"formation_energy_eV_per_atom": -1.174, "energy_above_hull_meV_per_atom": 4, "cohesive_energy_eV_per_atom": 3.75, "band_gap_eV": 1.94, "gap_is_direct": true, "least_direct_gap_eV": 1.94, "density_g_per_cm3": 3.88, "volume_Å3_per_atom": 15.82, "magnetic_order": "none", "dimensions_of_bonding": 3, "is_polar": false, "nearest_neighbours_Å": {"Se–O": 1.65, "Pd–O": 2.02, "Na–O": 2.28}, "neighbours": {"Na": "6 O at 2.28 to 2.48 Å [distorted NaO₆ trigonal prism]", "Pd": "4 O at 2.02 Å [PdO₄ square, angles 85 to 95°]", "Se": "3 O (1 at 1.65 and 2 at 1.74 Å) [SeO₃ trigonal pyramid]", "O1": "1 Se at 1.65 Å and 2 Na at 2.28 and 2.38 Å", "O2": "1 Se at 1.74 Å, 1 Pd at 2.02 Å (Se–O–Pd 130°) and 2 Na at 2.40 and 2.48 Å"}, "shortest_distances_of_other_pairs_Å": {"Na–Pd": 3.47, "Na–Na": 3.54}, "lowest_mixture_of_other_formulas": [{"formula": "Na2SeO4", "space_group": "Fddd", "share_of_atoms": 0.636, "formation_energy_eV_per_atom": -1.49, "structure_is_from": "the Materials Project"}, {"formula": "PdSeO3", "space_group": "P2_1/m", "share_of_atoms": 0.303, "formation_energy_eV_per_atom": -0.679, "structure_is_from": "the Materials Project"}, {"formula": "PdSe", "space_group": "P4_2/m", "share_of_atoms": 0.061, "formation_energy_eV_per_atom": -0.389, "structure_is_from": "the Materials Project"}], "energy_above_that_mixture_meV_per_atom": 4}, "structure": {"cell": {"a": 11.26, "b": 5.368, "c": 6.732, "beta": 121.18}, "sites": [["Na", "4i", 0.3539, 0, 0.214], ["Pd", "2a", 0, 0, 0], ["Se", "4i", 0.3003, 0, 0.7011], ["O", "4i", 0.41, 0, 0.6076], ["O", "8j", 0.1539, 0.2544, 0.1049]], "relaxed_in": "r²SCAN", "before_relaxation": {"source": "a calculated one from the Alexandria database", "space_group": "C2/m", "cell": {"a": 11.411, "b": 5.451, "c": 6.911, "beta": 120.75}, "sites": [["Na", "4i", 0.3536, 0, 0.2128], ["Pd", "2a", 0, 0, 0], ["Se", "4i", 0.3027, 0, 0.703], ["O", "4i", 0.411, 0, 0.6066], ["O", "8j", 0.1534, 0.2534, 0.1057]]}}, "notes_on_the_results": {"notes": ["Through its 6 O, Na shares edges with 3 Na, 1 Pd and 1 Se, and corners with 2 Pd and 4 Se. Through its 4 O, Pd shares edges with 2 Na, and corners with 4 Na and 4 Se. Through its 3 O, Se shares an edge with 1 Na, and corners with 4 Na and 2 Pd.", "The relaxed crystal is itself among the listed phases, one from Alexandria.", "No moments survive from a start with parallel spins.", "The band gap is direct, at a point near k = (0.01, 0.43, 0.5). The valence bands are as high at the zone-boundary point k = (0.5, 0.5, 0), to within 0.01 eV. Here k is in the reciprocal axes of the conventional cell."]}, "run_times": {"relaxation_and_ground_state": ["The learned potential PET-MAD, first guess at the structure, which DFT may not use (11 atoms): 12 s on 4 vCPUs (Intel Xeon).", "r²SCAN single point, 2 runs (11 atoms): 7 s (60 k-points, spin-polarised) and 15 s (240 k-points) on 4 vCPUs (AMD EPYC).", "r²SCAN relaxation (11 atoms, 60 k-points, 6 steps): 10 s on 4 vCPUs (AMD EPYC).", "r²SCAN single point with band energies (11 atoms, 60 k-points, bands at 116 k-points): 9 s on 16 vCPUs (AMD EPYC).", "r²SCAN single point with band energies, 2 runs (11 atoms, 60 k-points): 8 s (bands at 38 k-points) and 9 s (bands at 30 k-points) on 4 vCPUs.", "Together these used 6.5 vCPU-minutes."]}}